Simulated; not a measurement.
{"formula": "PtAuAl2", "space_group": "P4mm", "property": "electric field gradients and quadrupole couplings", "method": {"name": "r²SCAN", "program": "dft", "known_error": "These runs use's own PAW data, which differ from the ground state's."}, "notes": ["The gradients are for atoms at rest. Vzz is the tensor's principal value of largest size. A coupling is the size of eQVzz/h, for the isotope's tabulated quadrupole moment Q (Stone, IAEA, INDC(NDS)-0833, 2021). A site's number counts its element's sites in the structure's order.", "Spin–orbit coupling is left out, which can move the gradients at and beside Pt and Au. In our tests it moved some heavy elements' by next to nothing, and Bi's in Bi₂Se₃ by over half.", "We haven't compared a gradient at Pt with measurement, so the known error doesn't cover it."], "caution": "Some of these results are doubtful; see the notes after them.", "structure": {"cell": {"a": 3.454, "c": 5.283}, "sites": [["Pt", "1a", 0, 0, 0], ["Au", "1b", 0.5, 0.5, 0.3413], ["Al", "1a", 0, 0, 0.5229], ["Al", "1b", 0.5, 0.5, 0.8362]], "relaxed_in": "r²SCAN", "starting_structure": "a calculated one from the Alexandria database"}, "values": {"sites": {"Pt": {"Vzz_1e21_V_per_m2": -14.5, "asymmetry": 0.0}, "Au": {"Vzz_1e21_V_per_m2": -17.8, "asymmetry": 0.0, "Vzz_axis": "along c (towards a neighbouring Al)", "isotope": "197Au", "quadrupole_coupling_size_MHz": 236, "highest_NQR_line_MHz": 118}, "Al1": {"Vzz_1e21_V_per_m2": -3.36, "asymmetry": 0.0, "isotope": "27Al", "quadrupole_coupling_size_MHz": 11.9, "highest_NQR_line_MHz": 3.57}, "Al2": {"Vzz_1e21_V_per_m2": -0.94, "asymmetry": 0.0, "isotope": "27Al", "quadrupole_coupling_size_MHz": 3.34, "highest_NQR_line_MHz": 1.0}}}, "ground_state": {"method": "r²SCAN", "program": "dft", "energy_above_hull_meV_per_atom": 87, "magnetic_order": "none"}, "notes_on_the_results": {"notes": ["By Löwdin's projections in the DFT code, Au's d orbitals hold 9.57 electrons, and dxy + dx²−y² − (dxz + dyz)/2 − dz² is +0.03, with z along the axis of Vzz. These counts move charge from anions to cations, so they compare only between sites with like neighbours, and to about 0.03 electron. A positive imbalance makes Vzz more positive, but uneven p orbitals, which aren't counted, often outweigh it.", "The gradient at Pt is what is left of large parts that cancel.", "The gradient at Au is less sure than the known error says. Those of linear gold(I) were 11 to 38% too small, and those of square-planar gold(III) up to 1.9 mm/s off, most of all where the measured one is near zero.", "At Pt, Al1 and Al2, a coarser mesh of k-points may change the gradient by up to a quarter, or by 0.04 × 10²¹ V/m² where it is small."]}, "run_times": {"this_property": ["r²SCAN single point with electric field gradients (4 atoms, 15,360 k-points): 73 s on 4 vCPUs (Intel Xeon).", "r²SCAN single point with electric field gradients on a coarser k-mesh as a check (4 atoms, 6,358 k-points): 26 s on 4 vCPUs (Intel Xeon).", "r²SCAN single point (4 atoms, 3,388 k-points): 33 s on 4 vCPUs (Intel Xeon).", "Together these used 8.8 vCPU-minutes."]}}